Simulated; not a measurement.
{"formula": "Cs2KLaF6", "space_group": "P2_1/c", "property": "spin–orbit splittings at the band edges", "method": {"name": "r²SCAN with spin–orbit coupling", "program": "dft", "known_error": "In our tests on 11 semiconductors with no atom heavier than tellurium, r²SCAN's split-off energies were typically 5% under the measured ones (in Carrier and Wei, arXiv:cond-mat/0403409), while its gaps are usually too narrow, and its spin splittings have had only one test against measurement (Sakano et al., arXiv:1205.3005)."}, "notes": ["The bands, and so the gap, were made self-consistent with spin–orbit coupling, with no atom moved.", "The crystal has an inversion, which with time reversal keeps every level twofold, so no band's spins are split.", "Coordinates of k are in the reciprocal axes of the conventional cell.", "The remaining notes are on the crystal's structure and ground state.", "The gap of a halide in r²SCAN is typically 25 to 35% too narrow, by our tests."], "structure": {"cell": {"a": 6.844, "b": 6.866, "c": 11.821, "beta": 125.24}, "sites": [["Cs", "4e", 0.2415, 0.0298, 0.7491], ["K", "2a", 0, 0, 0], ["La", "2d", 0.5, 0, 0.5], ["F", "4e", 0.1971, 0.2031, 0.4642], ["F", "4e", 0.2575, 0.733, 0.4589], ["F", "4e", 0.3369, 0.0223, 0.265]], "relaxed_in": "r²SCAN", "starting_structure": "a calculated one from the Alexandria database"}, "values": {"r²SCAN_gap_without_the_coupling_eV": 7.15, "r²SCAN_gap_with_the_coupling_eV": 7.1, "valence_top_at": "zone-boundary point k = (0.5, 0.5, −0.5)", "conduction_bottom_at": "Γ", "valence_spin_splitting_meV": 0, "valence_spin_splitting_coefficient_α_eV_Å": 0, "conduction_spin_splitting_meV": 0, "conduction_spin_splitting_coefficient_α_eV_Å": 0}, "ground_state": {"method": "r²SCAN", "program": "dft", "energy_above_hull_meV_per_atom": 20, "magnetic_order": "none"}, "notes_on_the_results": {"notes": ["Without the coupling, neither edge is a threefold level that lies clear of the other bands, so no split-off energy is given."]}, "run_times": {"this_property": ["r²SCAN+SOC single point with band energies (20 atoms, 24 k-points, with a search for the band edges over many further k-points): 25 s on 16 vCPUs (AMD EPYC)."]}}